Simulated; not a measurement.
{"formula": "PbTiO3", "space_group": "P2/c", "property": "refractive index and optical absorption", "method": {"name": "r²SCAN by independent particles, moved to HSE06's gap, without excitons, local fields, phonons or spin–orbit coupling", "program": "dft", "known_error": "In our tests on 54 crystals with direct gaps over 1.2 eV, it missed the refractive index measured below the gap by 3% on average, while Abbe numbers were about a quarter too high, and absorption near the edge was often only half the measured."}, "notes": ["If p, d or f levels of Pb form a band edge, spin–orbit coupling mixes them, which can brighten a weak or forbidden transition, though not one that parity forbids, and can shrink the spread between polarisations.", "The onsets share the error of HSE06's gap. In our tests on 25 oxides of early transition metals to which it gave 2 to 4 eV, HSE06 missed the measured gap, mostly an edge of absorption, by 0.4 eV on average, and was usually too wide.", "Coordinates of k are in the reciprocal axes of the conventional cell.", "The remaining notes are on the crystal's structure and ground state.", "In a wide-gap oxide of Ti, V, Nb, Ta, Mo or W, the gap in r²SCAN is typically 0 to 15% below the measured edge of absorption, by our tests.", "With spin–orbit coupling a gap in r²SCAN is usually too narrow, so it needn't be nearer the real one than the gap without."], "caution": "The crystal's structure or ground state is in some doubt; see the notes after the results.", "values": {"refractive_index_at_long_wavelengths": 2.07, "electronic_permittivity": 4.3, "refractive_index_at_589_nm": 2.14, "refractive_index_at_589_nm_by_polarisation": {"at 24° from c": 2.07, "along b": 2.1, "at 40° from a": 2.23}, "birefringence_at_long_wavelengths": 0.147, "birefringence_at_589_nm": 0.162, "abbe_number": 24, "onset_of_direct_absorption_at_1_per_μm_eV": 4.11, "onset_above_band_gap_eV": 0.21, "onset_of_direct_absorption_at_10_per_μm_eV": 5.11, "direct_absorption_at_589_nm_per_μm": 0, "efficiency_of_an_ideal_solar_cell_0.5_μm_thick_by_direct_absorption_percent": 0.0}, "measured": ["Measured on PbTiO3 (P4mm): electronic permittivity 6.25.", "Measured on PbTiO3 (P4mm): electronic permittivity 7 (300 K).", "Measured on PbTiO3 (P4mm): refractive index 2.668 (ceramic, at 633 nm, 300 K, ellipsometry).", "Measured on PbTiO3 (P4mm): refractive index 2.5637 (at 1152 nm, in the basal plane, 298 K).", "Measured on PbTiO3 (P4mm): refractive index 2.6676 (at 632.8 nm, in the basal plane, 298 K)."], "structure": {"cell": {"a": 5.68, "b": 5.169, "c": 6.022, "beta": 105.38}, "sites": [["Pb", "2e", 0, 0.2089, 0.25], ["Ti", "2f", 0.5, 0.706, 0.25], ["O", "2b", 0.5, 0.5, 0], ["O", "4g", 0.2293, 0.1032, 0.6521]], "relaxed_in": "r²SCAN", "starting_structure": "a calculated one from the Alexandria database"}, "ground_state": {"method": "r²SCAN", "program": "dft", "energy_above_hull_meV_per_atom": 52, "magnetic_order": "none"}, "notes_on_the_results": {"notes": ["Every transition is moved up by 0.89 eV, which makes the least direct gap 4.06 eV, as in HSE06. The band gap in HSE06 is 3.90 eV, and without phonons nothing is absorbed between the two.", "The transition across r²SCAN's least direct gap, at the zone-boundary point k = (0.5, 0.5, 0), is weak: its Kane energy 2|p|²/m is 0.88 eV, as a mean over polarisations. The first transition at that point whose mean Kane energy is 1 eV or more lies 1.43 eV higher.", "Some polarisation reaches 1 per μm at 4.06 eV, and at 4.90 eV all of them do, a spread of 0.83 eV. The first polarisation lies nearly perpendicular to the bc plane and the last at 5° from c, 88° apart.", "Up to 11 eV, the mean ε₂, smoothed, has peaks of 7.3 at 6.5 eV and 6.8 at 8.3 eV.", "Spin–orbit coupling, which is left out, narrows the band gap by 0.18 eV, but hardly changes the least direct one.", "The remaining notes are on the crystal's structure and ground state.", "The crystal's relaxation began in space group C2/c with 20 atoms in the primitive cell, and ended within 0.03 Å of the higher symmetry of space group P2/c.", "The crystal lies 52 meV per atom above another structure of this formula, a measured one (COD 2107521) in space group P4mm."]}, "run_times": {"this_property": ["HSE06 single point with band energies (10 atoms, 30 k-points, bands at 3 k-points): 13 s on 16 vCPUs (AMD EPYC).", "r²SCAN single point with independent-particle optics, 2 runs (10 atoms, 96 k-points): 16 s (1 k-point for the optics, 28 empty bands) and 3.5 min (45 empty bands) on 4 vCPUs (AMD EPYC).", "Together these used 19 vCPU-minutes."]}}